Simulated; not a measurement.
{"formula": "Cu(O2)F", "space_group": "C222_1", "property": "band gap", "method": {"name": "HSE06, without phonons or spin–orbit coupling, but for the values that name the coupling", "program": "dft", "known_error": "In our one test on a compound with trivalent Cu, Ag or Au, the mixed-valent AgO, HSE06's gap was a few tenths of an eV narrower than the measured one, though it often overstates other metals' gaps between d levels."}, "notes": ["If this gap lies between the filled and the empty d levels of Cu, HSE06 may overstate it, since in pyrite it sets such levels over 1 eV farther apart than GW does (Zhang and Jiang, 2021, Front. Chem. 9, 747972).", "HSE06's band edges were sought on its k-mesh, at points where the ground state's bands lie at or near their edges, and where its own levels pointed to a narrower gap. So a place that symmetry doesn't fix is usually taken from those bands, and is only rough.", "The change that spin–orbit coupling makes to the gap is from HSE06 made self-consistent with it.", "Coordinates of k are in the reciprocal axes of the conventional cell.", "The remaining notes are on the crystal's structure and ground state.", "r²SCAN+rVV10 puts Cu's and Ag's filled d levels too high, so such a compound's gap is typically 0.8 to 1.5 eV too narrow, and can close."], "caution": "The crystal's structure or ground state is in some doubt; see the notes after the results.", "values": {"band_gap_eV": 0.49, "gap_type": "indirect", "valence_top_at": "zone-boundary point k = (1, 0, 0)", "conduction_bottom_at": "near k = (0.25, 0, 0)", "least_direct_gap_eV": 1.01, "least_direct_gap_at": "near k = (0.33, 0, 0)", "band_gap_with_spin_orbit_eV": 0.48, "least_direct_gap_with_spin_orbit_eV": 0.98}, "structure": {"cell": {"a": 6.263, "b": 5.737, "c": 4.546}, "sites": [["Cu", "4a", 0.2145, 0, 0], ["O", "8c", 0.1026, 0.3639, 0.7719], ["F", "4b", 0, 0.1224, 0.25]], "relaxed_in": "r²SCAN+rVV10", "starting_structure": "a calculated one from the Alexandria database"}, "ground_state": {"method": "r²SCAN+rVV10", "program": "dft", "energy_above_hull_meV_per_atom": 129, "band_gap_eV": 0.0, "magnetic_order": "none"}, "notes_on_the_results": {"notes": ["In hindsight, the test on AgO probably shows no error of HSE06's.", "The remaining notes are on the crystal's structure and ground state.", "The crystal's relaxation moved far from the starting structure.", "The crystal's strongest bonds, judged by their lengths, formed layers before its relaxation, and now form a three-dimensional network.", "Another structure of this formula, one from the Materials Project in space group Pmn2_1, lies 8 meV per atom below the crystal."]}, "run_times": {"this_property": ["HSE06 single point with band energies (8 atoms, 216 k-points, bands at 2 k-points): 25 s on 16 vCPUs (AMD EPYC).", "HSE06 single point (8 atoms, 216 k-points): 36 s on 16 vCPUs (AMD EPYC).", "r²SCAN+SOC single point with band energies (8 atoms, 320 k-points, with a search for the band edges over many further k-points): 13 s on 16 vCPUs (AMD EPYC).", "HSE06+SOC single point with band energies, 2 runs (8 atoms, 216 k-points): 3.3 min (bands at 3 k-points) and 3.8 min (bands at 7 k-points) on 16 vCPUs (AMD EPYC).", "r²SCAN single point, 2 runs (8 atoms): 7 s (120 k-points) and 28 s (1,152 k-points) on 4 vCPUs (AMD EPYC).", "r²SCAN single point with band energies, 2 runs (8 atoms, 600 k-points): 12 s (bands at 406 k-points) and 20 s (bands at 1,341 k-points) on 16 vCPUs (AMD EPYC).", "r²SCAN single point with band energies, 2 runs (8 atoms, 600 k-points): 15 s (bands at 11 k-points) and 15 s (bands at 7 k-points) on 4 vCPUs (AMD EPYC).", "Together these used 2.4 vCPU-hours."]}}